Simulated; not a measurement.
{"formula": "SrNi2GeAs", "space_group": "I4mm", "property": "optical response and colour of a metal", "method": {"name": "r²SCAN", "program": "dft", "known_error": "In our tests on 21 metals, its reflectance near 633 nm missed the measured one by 4 percentage points in the median, but by 19 to 28 in copper, TiN and AuAl₂, and in an earlier test by 38 in VN."}, "notes": ["The spectrum is that of independent particles, without local fields or spin–orbit coupling. The free electrons' damping isn't calculated, but taken as 0.1 eV. The transitions between bands are smeared by 0.1 eV, and their lifetimes, which would smooth peaks and dips, are left out.", "A reflectance is a flat surface's at normal incidence, and the colour is that of its mirror reflection in daylight. They and ε are means over polarisations. The film is free-standing and has that mean ε, and the sunlight is AM1.5G. The sphere is far smaller than the wavelength, and a value for a range is a mean over photon energy. The dip is the lowest clear local minimum from 390 to 750 nm, and its place is only rough.", "The lowest plasmon is taken as the first energy at which ε₁ rises through zero with an ε₂ under 2, or under 5 if that zero is sharp. The strongest peak of energy loss can lie far higher. Over 8 eV ε₁ often grazes zero, so the plasmon can be many eV wide, and another zero could have counted. Its energy hasn't been tested against measurement."], "values": {"unscreened_plasma_energy_of_free_electrons_eV": 4.59, "polarisation_of_plasmon_and_onset": "none, as they are those of the mean ε", "lowest_plasmon_eV": 15.45, "interband_onset_eV": null, "reflectance_percent": {"450 nm": 37, "550 nm": 49, "633 nm": 50, "650 nm": 49}, "permittivity_at_633_nm": {"ε1": 0.46, "ε2": 15}, "dip_in_reflectance": {"wavelength_nm": 670, "reflectance_percent": 47}, "interband_ε2": {"0.5 eV": 32, "0.75 eV": 24, "1 eV": 13, "1.25 eV": 11, "1.5 eV": 16, "2 eV": 15, "3 eV": 7.9, "5 eV": 7.9}, "colour_CIELAB": {"L*": 75, "a*": -1, "b*": 12, "C*": 12}, "sunlight_absorbed_by_an_opaque_piece_percent": 47, "daylight_through_a_10_nm_film_percent": 36, "width_of_hyperbolic_range_eV": 0.0, "absorption_of_a_small_sphere_in_water_um2_per_um3": {"400 to 700 nm": 23, "700 to 1350 nm": 8.9}, "mean_interband_ε2_from_800_to_2500_nm": 17}, "structure": {"cell": {"a": 4.14, "c": 10.34}, "sites": [["Sr", "2a", 0, 0, 0], ["Ni", "4b", 0, 0.5, 0.2487], ["Ge", "2a", 0, 0, 0.3566], ["As", "2a", 0, 0, 0.6392]], "relaxed_in": "r²SCAN", "starting_structure": "a calculated one from the Open Quantum Materials Database"}, "ground_state": {"method": "r²SCAN", "program": "dft", "energy_above_hull_meV_per_atom": 38, "magnetic_order": "none"}, "notes_on_the_results": {"notes": ["The mean ε₁ first rises through zero at 1.31 eV, but with an ε₂ of 13 that is too damped to count as a plasmon. The lowest zero that is sharp, or has little loss, is the plasmon at 15.45 eV.", "Up to 8 eV, the mean ε₂ of the transitions between bands has local peaks of 17 at 1.6 eV, 8.0 at 4.9 eV and 7.5 at 7.1 eV. It is already over 1 at 0.3 eV, the lowest energy that is looked at, so no onset is given. A clear window, in which it stays under 1 just above the plasmon, is looked for only where the plasmon lies under 5 eV.", "At 633 nm, by axis, ε is 2.3 + 17i across c and −3.2 + 11i along c.", "The absorption of a small sphere of it in water has no strong, clear peak between 0.5 and 5 eV, but rises to 51 μm² per μm³ by 5 eV. The sphere's plasmon needs ε₁ near −3.5 and a small ε₂.", "From 5.08 eV to 6.34 eV, ε₁ is negative for one polarisation and positive for another, and that is the widest of several such stretches. But to count as hyperbolic it has to be larger in size than ε₂ in both, and no such range is 0.05 eV wide. Within that stretch it comes nearest at 5.56 eV, where ε is 0.94 + 6.0i across c and −1.4 + 7.0i along c."]}, "run_times": {"this_property": ["r²SCAN single point with independent-particle optics (5 atoms, 864 k-points, 81 bands, k·p interpolation between the k-points): 62 s on 4 vCPUs (AMD EPYC)."]}}